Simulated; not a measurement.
{"formula": "CaB5O8(OH)·H2O", "space_group": "P2_1/c", "property": "point defect", "of": {"defect": "Li on Ca's site"}, "method": {"name": "r²SCAN+rVV10 supercell at one k-point, searched from several starting structures in PBEsol, corrected for its size, and set against HSE06's band edges", "program": "VASP 6.6.1, with our DFT code for the band edges and the permittivity, and pydefect 0.10.1 for the correction", "known_error": "Twenty-four acceptors' levels were 0.26 eV from measured ones on average, and mostly too deep, and localised holes were up to 0.8 eV too deep; formation energies were 0.5 eV off for Schottky and Frenkel pairs, nearly all in halides, and a like calculation of neutral oxygen vacancies was 0.8 eV off."}, "notes": ["Charges from +1 to −1 were calculated, in a supercell of 228 atoms whose images lie 11.2 Å apart. There, at one mean-value k-point, away from Γ, VASP relaxed ten defect structures with PBEsol, and then, with r²SCAN+rVV10, the best at each charge that the defect held. A relaxation stops, often at its first step in the second functional, once it is predicted to gain under 4 meV more in the first or 8 meV in the second, and that gain is counted. One that runs out of steps may have up to 50 meV left. The size correction (after Kumagai and Oba) uses a static permittivity of 6.0 to 8.0 by axis.", "The remaining notes are on the crystal's structure and ground state.", "The gap in r²SCAN+rVV10 is typically 20 to 30% too narrow, by our tests."], "caution": "Some of these results are doubtful; see the notes after them.", "structure": {"cell": {"a": 6.511, "b": 19.355, "c": 6.513, "beta": 119.4}, "sites": [["Ca", "4e", 0.1813, 0.1933, 0.0414], ["H", "4e", 0.1213, 0.0391, -0.0542], ["H", "4e", 0.1764, 0.5426, 0.093], ["H", "4e", 0.374, 0.0519, 0.1571], ["B", "4e", 0.0872, 0.155, 0.551], ["B", "4e", 0.2222, 0.6841, 0.3487], ["B", "4e", 0.3229, 0.6716, 0.0417], ["B", "4e", 0.3239, 0.0491, 0.6478], ["B", "4e", 0.4866, 0.6599, 0.7685], ["O", "4e", 0.0099, 0.1912, 0.3204], ["O", "4e", 0.0921, 0.6659, 0.8764], ["O", "4e", 0.1082, 0.0813, 0.5249], ["O", "4e", 0.2149, 0.0718, 0.0677], ["O", "4e", 0.2724, 0.6905, 0.5745], ["O", "4e", 0.3, 0.1884, 0.7257], ["O", "4e", 0.3337, 0.5217, 0.1632], ["O", "4e", 0.3902, 0.6721, 0.282], ["O", "4e", 0.4733, 0.5855, 0.7393], ["O", "4e", 0.5023, 0.6781, 0.9968]], "relaxed_in": "r²SCAN+rVV10", "starting_structure": "a measured one from the Crystallography Open Database"}, "values": {"host_band_gap_eV": 7.33, "stable_charges": [0, -1], "further_charges_may_be_stable": true, "transition_levels": [{"charges": "0/-1", "above_valence_band_eV": 2.0, "below_conduction_band_eV": 5.33, "kind": "hole localised at the defect"}], "formation_energy_with_fermi_level_at_valence_band_top_eV": {"+1": 2.19, "0": 1.64, "-1": 3.63}, "formation_energy_with_fermi_level_in_mid_gap_eV": -0.03, "growth_for_these_energies": {"favours_the_defect": "most", "chemical_potentials_from_elements_at_0_K_eV": {"Li": -3.42, "Ca": -6.94}, "in_equilibrium_with": ["the phases into which the crystal would decompose, in its place", "O₂ gas at 1000 K and 1 bar", "solid CaB₄O₇ from the Materials Project", "solid CaB₃O₄(OH)₃ from the Materials Project", "solid Ca₂B₁₀O₁₆[B(OH)₃](OH)₂·H₂O", "solid Li₃B₅O₈(OH)₂ from the Materials Project"]}, "unpaired_electrons": {"0": 1, "-1": 0}, "capture_of_a_carrier": {"charge_before": 0, "captures": "electron", "zero_phonon_line_eV": 5.33, "relaxation_energy_eV": 3.25, "mean_phonon_energy_meV": 80, "huang_rhys_factor": 40.6, "classical_barrier_to_nonradiative_capture_eV": 0.33, "emission_peak_if_radiative_eV": 2.08, "emission_width_at_300_K_eV": 1.26}}, "ground_state": {"method": "r²SCAN+rVV10", "program": "our DFT code", "energy_above_hull_meV_per_atom": 8, "magnetic_order": "none"}, "notes_on_the_results": {"notes": ["Aligned by the mean electrostatic potential, HSE06's valence-band top lies 0.82 eV below r²SCAN+rVV10's, and its conduction-band bottom 0.46 eV above r²SCAN+rVV10's, whose gap is 6.04 eV with the supercell's settings. Unless it is said below, a deep level stays put while those edges move, so its depth changes by that edge's shift.", "At the level (0/−1) the hole is localised on a single O (one with 2 H and 1 Li neighbours). Its energy is taken from the orbital that it empties, in the distorted cell with that orbital filled, since r²SCAN would spread it out, and moves with the valence-band top from r²SCAN to HSE06. It isn't known whether the defect can turn positive, since no starting structure put a second hole into the first one's distortion.", "At a charge of −1, it has 5 O at 1.99 to 2.81 Å, where Ca had 9 O at 2.36 to 2.70 Å (of which 4 O are now 2.96 to 3.16 Å away), and lies 0.5 Å off the site. At a charge of 0 the defect has the localised hole. 96% of its orbital is on one O. The O's 2 bonds to H, of 0.97 Å, lengthen by between 0.01 and 0.75 Å, and its bond to Li, of 1.99 Å, lengthens by 1.56 Å. The O moves 0.86 Å relative to those neighbours. A bond forms between one H and one O, which close from 1.74 to 1.09 Å. A bond breaks between one H and one O, which part from 0.98 to 1.73 Å.", "At a charge of +1 it or the atoms near it can rearrange, but the best such structure that was found misses being stable by 0.55 eV where it comes nearest: it has 6 O at 2.03 to 2.50 Å and 1 H at 2.30 Å, where Ca had 9 O at 2.36 to 2.70 Å (of which 3 O are now 2.93 to 3.29 Å away), and lies 0.8 Å off the site, and one H atom has moved 2.9 Å off its site, and two O have formed a bond of 1.47 Å.", "These energies put the crystal 8 meV per atom above its competing phases of other formulas, which is within the functional's error, so it is taken as level with them, which narrows the chemical potentials' range or fixes them.", "At a charge of 0 the defect can capture an electron from the conduction-band bottom, which frees 5.33 eV. The atoms then move, by 4.8 amu^½ Å in mass-weighted distance, and give 3.25 eV to phonons, so the emission peaks at 2.08 eV. Of that relaxation, 0.29 eV is the correction for the cell's size, mostly for the ions' polarisation beyond it. The motion and its forces are only those within the cell. By the forces that set off that motion, the phonons' mean energy is 80 meV, and so the Huang–Rhys factor is 41. That makes the band 1.20 eV wide at half its height in the cold, and 1.26 eV at 300 K. The two states' parabolas cross 0.33 eV up, which is the classical barrier to capture without light. Any error in HSE06's gap passes into these energies. Stiff modes rule the phonons' mean energy, so the Huang–Rhys factor is a lower bound. The electron is taken from its band's edge, though by this method it first traps itself in this crystal, by 1.14 eV, which would lower the zero-phonon line by as much. In our tests in GaN, this method's emission peaks were 0.15 to 0.9 eV too low.", "By this method a hole also traps itself in the perfect crystal, by 1.31 eV, so no more than the rest of its depth binds it to the defect.", "H₂ and O₂ are taken as no richer than at 1000 K and 1 bar, and all else is at 0 K. With the Fermi level less than 3.69 eV below the conduction-band bottom its energy is below zero, so it would form until it had pushed the Fermi level back.", "Only the nearest neighbours are listed, so longer bonds may be left out. HSE06 often makes so wide a gap too narrow, by a few tenths of an eV or, in the widest, by over 2 eV, so levels may lie further from one edge or both than is given, and one just inside the true gap may be missed. The edges' error also passes into the formation energies of charged states, and of those with a shallow or localised carrier."]}, "run_times": {"this_property": ["Our DFT code, r²SCAN single point, 2 runs (76 atoms): 13 s (12 k-points) and 36 s (72 k-points) on 16 vCPUs (AMD EPYC).", "Our DFT code, r²SCAN single point with band energies, 4 runs (76 atoms): from 15 s (12 k-points, bands at 10 k-points) to 41 s (12 k-points, bands at 54 k-points) on 16 vCPUs (AMD EPYC), summing to 97 s.", "Our DFT code, HSE06 single point with band energies (76 atoms, 9 k-points, bands at 1 k-point): 2.4 min on 32 vCPUs (AMD EPYC).", "Our DFT code, r²SCAN DFPT Γ-point phonons, permittivity and Born charges with their ground state (76 atoms, 12 k-points, further k-points of its own for the field's response): 4.3 min on 16 vCPUs (AMD EPYC).", "pydefect, finite-size charge corrections, 19 runs: 2 to 10 s each on 4 vCPUs, summing to 93 s.", "Its runs, timed or not, include those on the perfect crystal, and any on an element, but not those behind its hull of competing phases."]}}